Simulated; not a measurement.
{"formula": "PtF4", "space_group": "Fdd2", "property": "surface energy and band edges", "of": {"face": "(0 1 0)", "termination": "half a plane of F, with half a plane of F at 0.73 Å and Pt at 1.55 Å beneath it as cut"}, "method": {"name": "r²SCAN on a slab, with HSE06 for the band edges that are marked so", "program": "dft", "known_error": "In our tests on ten faces, ionisation energies were on average 0.4 eV off in HSE06 and 0.8 in r²SCAN, and up to 1.1 and 1.7 too low (MgO), and seven faces' affinities 0.3 and 0.4 eV off on average, and up to 0.9 and 1.2; the surface energy is untested."}, "notes": ["The band edges are the crystal's own, and leave out the face's states in the gap.", "The cut isn't flat, but goes round some atoms.", "The cut breaks 7.5 Pt–F (2.04 Å) bonds per nm², for the two new faces together.", "The slab is bare and stoichiometric. A learned potential (PET-OMat) chose its cut and starting positions, from which r²SCAN relaxed it, with its middle held. A reconstruction may have been missed.", "The remaining notes are on the crystal's structure and ground state.", "In our tests on compounds of Rh, Ir, Pd, Pt or Au with oxygen or a halogen, the gap in r²SCAN was typically 30 to 50% narrower than HSE06's, which may itself be too wide.", "With spin–orbit coupling a gap in r²SCAN is usually too narrow, so it needn't be nearer the real one than the gap without."], "caution": "Some of these results are doubtful; see the notes after them.", "values": {"surface_energy_J_per_m2": 0.42, "ionisation_energy_eV": 10.7, "electron_affinity_eV": 8.87, "ionisation_energy_hse06_eV": 12.39, "electron_affinity_hse06_eV": 8.96, "gap_at_face_eV": 0.61, "filled_surface_states_above_valence_top_eV": 1.1, "empty_surface_states_below_conduction_bottom_eV": 0.12, "tensile_surface_stress_averaged_over_directions_N_per_m": 0.3, "outer_atoms_move_out_from_slab_middle_A": {"F": -0.58}}, "structure": {"cell": {"a": 9.289, "b": 9.564, "c": 5.739}, "sites": [["Pt", "8a", 0, 0, 0], ["F", "16b", 0.1181, 0.0858, 0.7768], ["F", "16b", 0.1199, 0.0878, 0.2601]], "relaxed_in": "r²SCAN", "starting_structure": "a measured one from the Crystallography Open Database", "slab": {"atoms": 100, "thickness_A": 23.9, "surface_cell": {"a": 5.74, "b": 9.29, "gamma": 90.0}}}, "ground_state": {"method": "r²SCAN", "program": "dft", "energy_above_hull_meV_per_atom": 0, "magnetic_order": "none"}, "notes_on_the_results": {"notes": ["Relaxing forms new Pt–F bonds of 2.06 Å in place of severed ones.", "It moves F atoms by up to 3.3 Å, so the values are of a face that has rearranged, and may no longer end as it was cut.", "HSE06 changes the step in potential across the face by 0.6 eV, far more than usual, so its band edges are less sure.", "The values leave out spin–orbit coupling, which takes the crystal's gap from 1.84 to 1.71 eV, and can move both band edges."]}, "run_times": {"this_property": ["The learned potential PET-OMat, first guess at the structure, which DFT may not use (10 atoms): 9 s on 4 vCPUs (Intel Xeon).", "The learned potential PET-OMat, screening and relaxations of candidate slabs, 6 runs (at most 128 atoms): from 69 s (1 face) to 12 min (13 faces) on 16 vCPUs, summing to 23 min.", "r²SCAN single point, 24 runs: from 20 s (60 atoms, 6 k-points, cell with vacuum) to 8.7 min (100 atoms, 63 k-points, cell with vacuum) on 16 vCPUs (AMD EPYC), summing to 46 min.", "r²SCAN single point, 8 runs: from 9 s (10 atoms, 96 k-points) to 44 s (20 atoms, 160 k-points) on 4 vCPUs (AMD EPYC), summing to 2.5 min.", "r²SCAN relaxation in a fixed cell, 2 runs (cell with vacuum): 42 s (60 atoms, 6 k-points, 7 steps) and 3.2 min (100 atoms, 12 k-points, 8 steps) on 16 vCPUs (AMD EPYC).", "r²SCAN single point with band energies (100 atoms, 20 k-points, bands at 22 k-points, cell with vacuum): 3.9 min on 16 vCPUs (AMD EPYC).", "r²SCAN single point with band energies, 2 runs (10 atoms, bands at 1 k-point): 8 s (4×4×4 k-mesh) and 9 s (105 k-points) on 4 vCPUs (AMD EPYC).", "HSE06 single point with band energies (10 atoms, 105 k-points, bands at 3 k-points): 31 s on 16 vCPUs (AMD EPYC).", "HSE06 single point (60 atoms, 6 k-points, cell with vacuum): 25 min on 16 vCPUs (AMD EPYC).", "Together these used 28 vCPU-hours.", "These runs were for 8 cuts of its faces together."]}}